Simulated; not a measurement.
{"material": "amorphous SiO₂/largely crystalline HfO₂ with an oxide layer of 75% V and 25% Be", "family": "dipole layers between amorphous silica and largely crystalline hafnia", "design": {"dopant": "Be", "codopant": "V", "share": 75}, "added_cations_1e14_per_cm2": {"Be": 1.81, "V": 5.44}, "method": "Learned potentials made this structure. NEP89 quenched the two films, and PET-MAD relaxed them, and then, with every mass set to 25 u, melted the middle of the stack at 5000 K, held it at 3200 K for 4.5 ps, cooled it to 1400 K in 9 ps and then to 100 K, and relaxed it. r²SCAN at 500 eV (PAW, Γ point, dipole correction) then relaxed it for up to 12 steps, towards 0.12 eV/Å. Atoms tagged 0 stayed where the potentials put them, and those tagged 2 moved as one body. The undoped stacks' and crystalline oxides' values were calculated beforehand in the DFT code, with the same PAW files. A threshold shift is the vacuum step of a blank, which is the same stack with a layer of HfO₂, less this stack's.", "check_against_measurements": "This method missed its check: for six elements, differences between mean shifts were 0.32 V off, where 0.25 was allowed and predicting no change gives 0.44. That supports a large change's direction, and not its size. The other quantities are unchecked. No measured shift was compared for Be. No measured shift was compared for V.", "limits": "There is no silicon channel, gate metal or fixed charge, and the layer was put at the interface by hand. The potentials have no explicit long-range electrostatics. PET-MAD's energies favour large dipoles more than r²SCAN's do, so it probably exaggerates differences between layers. The slab's free faces can set its gap. The melt's height is fixed by an assumed volume for each oxide, which the added thickness mostly repeats.", "note": "This is one small glass. Its step scatters from glass to glass by 0.6 to 1.2 V, depending on the layer, so only the mean of many is a prediction. A state's shares are as the DFT code divides it among the atoms, and another division would give other shares.", "zero_of_the_shifts": "The blank only adds HfO₂ to HfO₂, which should shift nothing, yet its vacuum step lies 0.26 ± 0.05 V from that of the stack with no layer, for an unknown cause. So the zero of these shifts is unsure by about that much, and those from the blank were mostly more negative than the measured ones.", "threshold_shift_of_all_cells_V": {"mean": 0.0, "standard_error": 0.072, "cells": 127, "mean_from_the_stack_with_no_layer": 0.265}, "r2SCAN": {"vacuum_step_hafnia_less_silica_eV": -3.139, "slab_gap_eV": 1.113, "highest_filled_state_shares": {"Si": 0.04, "O": 0.94, "Hf": 0.0, "Be": 0.02, "V": 0.0}, "lowest_empty_state_shares": {"Si": 0.0, "O": 0.22, "Hf": 0.02, "Be": 0.0, "V": 0.75}, "threshold_shift_V": 1.746, "largest_force_left_eV_per_angstrom": 0.094, "dopants": {"Be": {"effective_coordination_number": 2.77, "oxygen_bond_angstrom": 1.519, "share_of_its_oxygens_on_Si": 0.33, "share_of_its_oxygens_on_Hf": 0.17}, "V": {"effective_coordination_number": 3.69, "oxygen_bond_angstrom": 1.714, "share_of_its_oxygens_on_Si": 0.0, "share_of_its_oxygens_on_Hf": 0.7}}, "Si_O_Si_bridges": 47, "oxygens_on_one_Si": 2, "O_O_bonds": 0}, "structure_from_the_learned_potentials": {"cell_angstrom": [10.5, 10.5, 29.0], "elements": "Si O O O O O O O O O Si Si O Si O O O O O Si O O Si Si Si O O Si O O O O O Si Si Si Si O O O Si O Si O O Si O Si O O O O O O O Si Si O O Si O Si Si O O Si O O O O O Si Hf Hf O Hf Hf O O O Hf O Hf O O O O O O O O O O O Hf Hf O O O O O O O O O O O Hf O O O Hf O Hf Hf O Hf O O Hf O Hf Hf O O Hf O O Hf O O Hf Hf O Hf O O O Hf O Hf O O Hf Be O O Be O V O V O O O V O O O V V O O O V O O O O", "tags": "0100100000001111101000011001101000111101010101101010101100100110000111101112121222122222222111221122211212211212121112121222111221112121111212211111111111111111111111111", "positions_angstrom": [[1.001, 0.464, 6.055], [0.779, 9.274, 9.768], [0.733, 9.462, 5.429], [10.414, 1.648, 5.714], [2.704, 8.744, 11.564], [9.079, 9.995, 8.393], [3.467, 5.588, 7.268], [7.79, 6.24, 5.067], [2.524, 7.428, 5.442], [0.857, 7.606, 7.38], [3.625, 1.691, 6.519], [9.263, 5.832, 5.65], [0.862, 0.097, 12.01], [4.196, 9.278, 11.345], [4.482, 0.067, 12.261], [7.562, 3.772, 11.94], [7.163, 6.43, 11.491], [1.061, 4.887, 7.617], [2.841, 9.281, 17.811], [0.24, 6.236, 8.01], [2.949, 3.075, 7.006], [9.174, 3.035, 7.747], [0.988, 7.881, 5.778], [8.031, 5.119, 11.163], [2.37, 4.085, 11.102], [4.939, 6.402, 5.119], [7.831, 2.153, 5.689], [0.395, 1.539, 11.364], [0.021, 6.503, 9.555], [4.55, 7.909, 7.199], [4.986, 1.636, 10.245], [6.599, 3.22, 7.747], [0.977, 0.293, 7.661], [2.572, 4.368, 7.88], [8.024, 2.263, 11.485], [0.058, 10.431, 8.91], [0.241, 6.342, 11.147], [7.414, 8.878, 10.218], [10.41, 6.859, 5.058], [5.302, 8.181, 11.776], [3.802, 6.824, 6.234], [7.97, 2.252, 9.866], [9.294, 2.764, 6.123], [7.979, 4.787, 9.55], [5.089, 1.95, 5.851], [6.439, 7.661, 10.76], [2.78, 4.099, 9.483], [7.906, 3.385, 8.724], [1.482, 2.726, 11.391], [3.947, 0.714, 7.752], [5.149, 2.415, 13.016], [9.305, 6.053, 7.274], [0.027, 1.255, 9.816], [6.349, 5.993, 7.229], [1.548, 5.458, 11.353], [5.365, 1.366, 11.861], [7.565, 9.588, 8.723], [6.233, 4.165, 5.292], [0.334, 7.814, 11.838], [6.339, 5.727, 5.622], [6.504, 0.295, 8.497], [4.956, 0.514, 9.036], [1.152, 9.129, 11.339], [2.498, 0.951, 5.607], [7.126, 8.416, 7.704], [6.422, 2.822, 6.16], [9.533, 4.225, 5.398], [9.505, 5.478, 11.703], [5.661, 7.056, 9.477], [3.501, 4.158, 12.207], [4.428, 9.659, 9.771], [5.906, 7.376, 7.934], [1.535, 2.588, 19.911], [8.566, 2.852, 19.756], [10.22, 1.693, 19.98], [8.777, 7.076, 23.514], [3.495, 5.443, 18.783], [1.773, 8.33, 21.929], [3.598, 9.435, 20.285], [1.776, 0.355, 22.124], [3.526, 9.742, 22.413], [5.276, 8.33, 21.931], [2.508, 3.555, 16.352], [0.029, 5.926, 23.937], [3.526, 3.119, 23.884], [8.776, 5.603, 22.128], [0.026, 8.366, 23.886], [5.274, 3.079, 21.928], [7.022, 3.118, 23.884], [7.025, 8.368, 23.889], [3.527, 0.679, 23.938], [0.147, 9.456, 20.073], [3.697, 4.197, 20.328], [7.207, 6.96, 19.953], [3.526, 4.491, 22.413], [0.026, 9.741, 22.416], [10.132, 10.066, 16.428], [1.938, 3.969, 18.396], [0.026, 3.118, 23.882], [7.025, 0.679, 23.942], [1.776, 3.081, 21.928], [3.461, 6.914, 20.172], [8.846, 4.233, 18.305], [3.527, 5.928, 23.94], [0.259, 6.914, 20.028], [8.775, 8.33, 21.931], [5.278, 0.354, 22.124], [10.119, 0.356, 18.274], [1.594, 0.751, 18.809], [5.275, 5.605, 22.125], [0.062, 4.207, 20.244], [7.025, 9.741, 22.418], [5.633, 8.886, 18.205], [1.777, 7.075, 23.511], [5.144, 2.676, 19.822], [1.911, 6.864, 18.166], [6.914, 0.112, 18.714], [8.775, 0.354, 22.129], [8.416, 0.828, 14.572], [5.276, 1.826, 23.512], [3.385, 1.701, 19.894], [8.776, 1.826, 23.513], [5.275, 7.076, 23.514], [7.024, 5.929, 23.938], [8.78, 3.299, 15.233], [5.324, 7.875, 19.956], [3.237, 5.581, 16.592], [0.026, 0.678, 23.938], [1.777, 1.828, 23.511], [6.995, 9.784, 16.23], [8.624, 9.437, 18.499], [1.939, 8.31, 19.781], [7.024, 4.492, 22.413], [6.885, 1.648, 20.111], [0.027, 4.491, 22.412], [6.596, 4.696, 16.476], [6.863, 4.211, 19.988], [3.044, 1.579, 16.918], [9.014, 8.008, 19.836], [1.779, 5.606, 22.121], [7.293, 5.633, 18.347], [3.522, 8.369, 23.883], [8.775, 3.08, 21.929], [0.09, 5.431, 18.581], [7.829, 2.085, 15.168], [1.24, 3.077, 14.896], [0.444, 4.823, 16.554], [4.21, 3.494, 13.317], [9.049, 6.698, 18.214], [2.85, 7.36, 16.529], [6.983, 7.104, 16.671], [3.256, 0.48, 18.224], [6.985, 1.113, 11.919], [4.184, 3.65, 15.088], [6.84, 9.47, 20.355], [5.517, 3.479, 16.29], [8.384, 1.449, 18.165], [4.68, 3.565, 17.888], [5.278, 6.237, 18.542], [6.008, 8.394, 16.59], [10.322, 3.325, 15.894], [4.42, 8.045, 15.902], [5.054, 0.908, 18.417], [9.511, 2.004, 12.068], [8.722, 9.876, 15.395], [1.782, 7.564, 15.422], [8.913, 8.682, 14.382], [0.172, 2.222, 17.121], [6.435, 2.136, 15.923]]}, "structure_after_r2SCAN": {"cell_angstrom": [10.5, 10.5, 29.0], "elements": "Si O O O O O O O O O Si Si O Si O O O O O Si O O Si Si Si O O Si O O O O O Si Si Si Si O O O Si O Si O O Si O Si O O O O O O O Si Si O O Si O Si Si O O Si O O O O O Si Hf Hf O Hf Hf O O O Hf O Hf O O O O O O O O O O O Hf Hf O O O O O O O O O O O Hf O O O Hf O Hf Hf O Hf O O Hf O Hf Hf O O Hf O O Hf O O Hf Hf O Hf O O O Hf O Hf O O Hf Be O O Be O V O V O O O V O O O V V O O O V O O O O", "tags": "0100100000001111101000011001101000111101010101101010101100100110000111101112121222122222222111221122211212211212121112121222111221112121111212211111111111111111111111111", "positions_angstrom": [[1.001, 0.464, 6.055], [0.779, 9.272, 9.782], [0.733, 9.462, 5.429], [10.414, 1.648, 5.714], [2.71, 8.769, 11.591], [9.079, 9.995, 8.393], [3.467, 5.588, 7.268], [7.79, 6.24, 5.067], [2.524, 7.428, 5.442], [0.857, 7.606, 7.38], [3.625, 1.691, 6.519], [9.263, 5.832, 5.65], [0.851, 0.088, 12.033], [4.2, 9.312, 11.362], [4.476, 0.112, 12.282], [7.548, 3.759, 11.932], [7.13, 6.426, 11.497], [1.061, 4.887, 7.617], [2.282, 9.808, 17.348], [0.24, 6.236, 8.01], [2.949, 3.075, 7.006], [9.174, 3.035, 7.747], [0.988, 7.881, 5.778], [8.007, 5.12, 11.161], [2.339, 4.071, 11.043], [4.939, 6.402, 5.119], [7.831, 2.153, 5.689], [0.4, 1.524, 11.362], [0.021, 6.495, 9.563], [4.55, 7.909, 7.199], [4.96, 1.664, 10.238], [6.599, 3.22, 7.747], [0.977, 0.293, 7.661], [2.572, 4.368, 7.88], [8.023, 2.255, 11.466], [0.062, 10.421, 8.904], [0.223, 6.333, 11.15], [7.412, 8.882, 10.223], [10.41, 6.859, 5.058], [5.31, 8.217, 11.797], [3.802, 6.824, 6.234], [7.98, 2.245, 9.857], [9.294, 2.764, 6.123], [7.978, 4.785, 9.557], [5.089, 1.95, 5.851], [6.43, 7.676, 10.763], [2.739, 4.076, 9.458], [7.906, 3.385, 8.724], [1.505, 2.698, 11.415], [3.947, 0.714, 7.752], [5.171, 2.48, 13.015], [9.305, 6.053, 7.274], [0.044, 1.243, 9.818], [6.349, 5.993, 7.229], [1.501, 5.413, 11.387], [5.357, 1.406, 11.843], [7.565, 9.588, 8.723], [6.233, 4.165, 5.292], [0.35, 7.798, 11.854], [6.339, 5.727, 5.622], [6.504, 0.295, 8.497], [4.957, 0.528, 9.03], [1.152, 9.124, 11.349], [2.498, 0.951, 5.607], [7.126, 8.416, 7.704], [6.422, 2.822, 6.16], [9.533, 4.225, 5.398], [9.472, 5.497, 11.722], [5.65, 7.076, 9.484], [3.588, 4.189, 11.991], [4.43, 9.687, 9.795], [5.906, 7.376, 7.934], [0.999, 3.141, 19.439], [8.006, 3.372, 19.302], [9.677, 2.256, 19.528], [8.204, 7.611, 23.046], [2.935, 5.969, 18.315], [1.201, 8.865, 21.462], [3.034, 9.967, 19.814], [1.204, 0.89, 21.657], [2.953, 10.277, 21.946], [4.703, 8.865, 21.464], [1.969, 4.088, 15.837], [-0.544, 6.461, 23.47], [2.953, 3.654, 23.417], [8.204, 6.138, 21.66], [-0.547, 8.901, 23.419], [4.702, 3.614, 21.461], [6.449, 3.653, 23.416], [6.453, 8.903, 23.422], [2.955, 1.214, 23.47], [-0.413, 9.992, 19.613], [3.08, 4.718, 19.869], [6.636, 7.522, 19.501], [2.954, 5.026, 21.946], [-0.547, 10.276, 21.948], [9.636, 10.469, 16.045], [1.402, 4.463, 17.884], [-0.546, 3.653, 23.415], [6.452, 1.214, 23.475], [1.204, 3.616, 21.461], [2.882, 7.449, 19.699], [8.281, 4.766, 17.872], [2.954, 6.463, 23.473], [-0.291, 7.457, 19.541], [8.202, 8.865, 21.464], [4.705, 0.89, 21.656], [9.564, 0.884, 17.822], [1.031, 1.301, 18.35], [4.702, 6.14, 21.657], [-0.458, 4.768, 19.775], [6.453, 10.276, 21.95], [5.097, 9.422, 17.692], [1.205, 7.61, 23.044], [4.566, 3.179, 19.4], [1.357, 7.385, 17.672], [6.346, 0.655, 18.244], [8.202, 0.889, 21.661], [8.047, 1.468, 14.332], [4.704, 2.361, 23.044], [2.822, 2.2, 19.469], [8.203, 2.361, 23.046], [4.703, 7.611, 23.046], [6.452, 6.464, 23.47], [8.178, 3.95, 14.795], [4.744, 8.435, 19.473], [2.686, 6.087, 16.094], [-0.546, 1.214, 23.471], [1.204, 2.363, 23.044], [6.5, 10.256, 15.676], [8.046, 9.972, 18.065], [1.379, 8.837, 19.292], [6.452, 5.027, 21.946], [6.323, 2.186, 19.655], [-0.546, 5.026, 21.945], [6.048, 5.223, 16.09], [6.314, 4.76, 19.579], [2.491, 2.098, 16.469], [8.455, 8.534, 19.37], [1.206, 6.141, 21.654], [6.723, 6.166, 17.928], [2.949, 8.904, 23.416], [8.202, 3.615, 21.462], [-0.479, 5.96, 18.094], [7.278, 2.682, 14.769], [0.709, 3.62, 14.414], [-0.125, 5.331, 16.091], [4.172, 3.559, 13.16], [8.476, 7.227, 17.762], [2.303, 7.889, 16.035], [6.424, 7.625, 16.214], [2.691, 1.009, 17.768], [6.963, 1.11, 11.875], [3.768, 3.991, 14.734], [6.227, 10.028, 19.889], [5.038, 3.942, 15.994], [7.84, 1.97, 17.742], [4.155, 4.108, 17.533], [4.71, 6.782, 18.097], [5.474, 8.921, 16.073], [9.746, 3.859, 15.39], [3.862, 8.555, 15.414], [4.482, 1.442, 17.976], [9.511, 2.001, 12.049], [8.267, 10.405, 14.943], [1.232, 8.114, 14.936], [8.483, 9.351, 13.792], [-0.463, 2.724, 16.601], [6.013, 2.622, 15.736]]}, "run_times": ["melt and quench of 2 cells with the learned potential PET-MAD, 64 runs (169 atoms): 3,076 to 5,686 s each on 4 vCPUs (AMD EPYC, Intel Xeon).", "r²SCAN relaxation, 127 runs (169 atoms): 107 to 1,197 s each on 16 vCPUs (AMD EPYC, Intel Xeon).", "HSE06 single point, 4 runs (169 atoms): 589 to 665 s each on 16 vCPUs (AMD EPYC)."]}